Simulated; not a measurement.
{"formula": "BiGaO3", "space_group": "Pcca", "property": "a calculation that gave no result", "of": {"calculation": "a search for hops corrected by DFT", "settings": {"ion": "O", "by": "vacancy", "directions": 1}}, "method": {"name": "a search for hops corrected by DFT, for the crystal as relaxed in r²SCAN", "program": "UPET 0.3.1, and the DFT code"}, "notes": ["The remaining notes are on the crystal's structure and ground state.", "The measured crystal that matches it was made under high pressure, and may be only metastable at normal pressure.", "With spin–orbit coupling a gap in r²SCAN is usually too narrow, so it needn't be nearer the real one than the gap without."], "caution": "The crystal's structure or ground state is in some doubt; see the notes after the results.", "structure": {"cell": {"a": 5.433, "b": 5.14, "c": 9.969}, "sites": [["Bi", "4d", 0.25, 0, 0.1106], ["Ga", "4e", 0.25, 0.5, 0.3573], ["O", "4c", 0, 0.3624, 0.25], ["O", "8f", 0.0973, 0.2311, 0.9479]], "relaxed_in": "r²SCAN", "starting_structure": "a measured one from the Crystallography Open Database"}, "ground_state": {"method": "r²SCAN", "program": "dft", "energy_above_hull_meV_per_atom": 16, "magnetic_order": "none"}, "notes_on_the_results": {"notes": ["No barrier is given for O by vacancies, since DFT didn't settle the saddle in 10 steps from the learned potential's structure. The search ran in the learned potential PET-OMat, in a supercell of 80 atoms that repeats every 10.9 Å, with the crystal's lattice held. The vacancy is made by removing O²⁻, against a uniform background charge. As the potential relaxes it in this supercell, without DFT, the vacancy is lowest at O1. It is 0.70 eV higher at O2. In r²SCAN, O1 is the lowest, and O2 is 1.50 eV higher. Energies are counted from the vacancy's lowest form, and the potential's values, in the same supercell, are in brackets. Those values and all of the potential's other figures below come from structures that the potential relaxed and DFT didn't. The vacancy's hop calculated in r²SCAN is one from O1 to O1, of 3.06 Å along ⟨210⟩, with its saddle at 4.68 eV (1.20). DFT's steps broke off before they had settled the saddle at 4.68 eV, so that energy is only the last step's, and is no result. The potential's own energies, on structures that it relaxed and DFT didn't, give 1.20 eV in this supercell. Taken as they stand, DFT's give a path along a at 4.68 eV. That figure comes from a run that broke down, so it is no result. Within one search, any second potential only recalculates the energies, with no atom moved, and its figures aren't given here.", "The remaining notes are on the crystal's structure and ground state.", "Only estimates put some other structures of this formula higher, so one may still be lower. They rest partly on a stored DFT result in the DFT code's r²SCAN+rVV10, shifted by a fit to the scale of the DFT code's r²SCAN, and partly on a structure that a learned potential relaxed, and DFT didn't.", "Without spin–orbit coupling, a wide gap in r²SCAN of an oxide of Bi is typically within about 10% of the measured edge of absorption."]}, "run_times": {"this_calculation": ["The learned potential PET-MAD, relaxations and nudged elastic bands for a vacancy's hops, then single points of the smaller cell in PET-OMat (79 atoms, at least 5 paths, minima and saddles relaxed again with 319 atoms): 31 min on 16 vCPUs (Intel Xeon).", "The learned potential PET-OMat, relaxations and nudged elastic bands for a vacancy's hops, then single points of the smaller cell in PET-MAD (79 atoms, at least 8 paths, minima and saddles relaxed again with 319 atoms): 38 min on 16 vCPUs (Intel Xeon).", "The learned potential PET-OMat, finite-difference Hessian to precondition DFT's steps, 3 runs (79 atoms): 52 s each on 4 vCPUs (Intel Xeon), summing to 2.6 min.", "r²SCAN single point, 23 runs (79 atoms, 1 k-point, charged cell): 20 to 37 s each on 4 vCPUs (AMD EPYC), summing to 11 min.", "Together these used 19 vCPU-hours."]}}